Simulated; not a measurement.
{"step": "SiI3CH2CHCH2* → CH2CHCH2* + SiI3*", "face": "δ-Ni₂Si(100)", "about": "Part of a network of reactions for the thermal atomic layer deposition of Ni2Si on itself. The slab was cut from the crystal at rev-vdW-DF2's lattice (a = 5.016, b = 3.715, c = 7.040 Å), and is 6.9 Å thick, with its lowest 44% of atoms held and Ni outermost. In rev-vdW-DF2 it had the lowest surface energy, by only 1 to 3%, of 57 endings of 9 low-index faces that aren't polar, each in its smallest cell, at chemical potentials midway between those of the film's equilibria with its two neighbouring solids. In rev-vdW-DF2's tests of this slab with Cl, CO and an adatom, a finer k-mesh than the energies' moved an energy of adsorption by up to 0.007 eV (0.5%), a wider cell (where the site was the same) by 0.009 eV (0.7%), and more held layers by 0.07 eV (5.0%), where the percentages are of those energies' mean size. The film is taken to be this form of the crystal, though it may grow in another, or be amorphous.", "method": "Plane-wave PAW DFT in our DFT code. rev-vdW-DF2 made the structures and vibrations, from starts that learned potentials proposed, and r²SCAN+rVV10, optB88-vdW and RPBE are single points on those structures. optB88-vdW is close kin to rev-vdW-DF2, so their agreement shows little, and RPBE has no dispersion, so it binds large fragments too weakly. A star marks what is adsorbed. Each fragment is alone in its cell on a clean face, where a film that grows is crowded and rough. Energies are electronic, with no zero-point energy unless they say so. The slab is Ni48Si24, with its lowest 32 atoms held, in a cell of 1.05 nm² by 25 Å, with a dipole correction. Its k-mesh is 2×2 shifted for structures and 3×3 for energies, which are extrapolated from a Gaussian smearing of 0.2 eV. Each energy had a search for lower electronic states. rev-vdW-DF2's also tested for a magnet, and the other methods have spin only where it found one. Wavenumbers are with the slab held still, so by the reduced mass the stretch of a bond to one of its atoms is too low, by up to about half where that atom is much the lighter. Reactants and products are each at their lowest found, and apart, from runs that aren't among those timed here. For a metal complex that any cycle doses, a whole silane, H2, O2, O3 and N2O, that is only among the forms in which it lands from the gas. Free molecules and solids were relaxed in rev-vdW-DF2 too, in cells and meshes of their own, and each method has one cutoff for them and the slab. Atoms count as bonded within 1.22 times the sum of their covalent radii plus 0.1 Å, and hollows of different stacking aren't told apart.", "search": "The learned potential PET-MAD began 54 scans and 120 guesses with the bonds half made, and refined the lowest, which it also tried at 72 other places. Another learned potential climbed from 32 copies of the lowest tops. DFT tried 2 of the lowest paths, and a lower one may exist. Moves between sites and conformers are taken to be faster than the step. One calculator jumped between all these structures, which is the likely cause of any warning on its trajectory's energy. This is a second and harder search, whose top is given in place of the first one's.", "known_errors": ["Against 15 barriers of small molecules on Ru, Rh, Ir and NiAl, derived from measurements (three are those of functionals that match molecular beams, one of them RPBE), the mean absolute error was 0.41 eV (46% of the mean size) in rev-vdW-DF2, 0.50 (55%) in r²SCAN+rVV10, 0.35 (39%) in optB88-vdW and 0.16 (18%) in RPBE. On average rev-vdW-DF2 put the 7 from the gas 0.56 eV (77%) too low, the 5 splittings on the surface 0.29 eV (31%) too low and the 3 recombinations 0.28 eV (22%) too high. In rev-vdW-DF2, 29 differences between them of over 0.2 eV (0.87 on average) were 58% off, and 86% had the right sign. So rev-vdW-DF2 missed our pass mark (0.2 eV and 25%, with differences under 50% off and 85% right in sign). RPBE met it. Trends between faces are barely tested. No measured case had a halogen, a precursor or a large ligand, or was on Mo or a silicide.", "A random 162 steps were searched again on PET-MAD alone, about three times as hard and from another seed. In rev-vdW-DF2 its top was over 0.1 eV lower (about 14% of a typical barrier) in 24, and that much higher in 11. Only 10 of the lower ones were converged saddles that lead to the products, and those were at most 0.5 eV lower.", "As a test of the program alone, VASP made r²SCAN+rVV10 single points on the same structures for 1099 steps of smaller fragments without spin. Its barriers differed from our DFT code's by a mean 0.004 eV (0.6% of their mean size), and by at most 0.03."], "outcome": "The top is a saddle that was converged on DFT's forces, with a negative curvature along its mode. DFT relaxations from its two sides gave the structures before and after it. Those could stop at 0.05 eV/Å, so either may be a shelf and no true minimum.", "top_above_the_reactants_eV": {"r²SCAN+rVV10": 1.21, "optB88-vdW": 0.99, "RPBE": 0.97}, "top_above_the_free_molecule_eV": {"r²SCAN+rVV10": -1.48, "optB88-vdW": -1.46, "RPBE": 0.22, "signs": "differ, but only by RPBE's"}, "reaction_energy_eV": {"rev-vdW-DF2": -1.24, "r²SCAN+rVV10": -1.32, "optB88-vdW": -1.09, "RPBE": -1.14, "range": "0.23 eV, 19% of their mean size (0.23 eV without RPBE)", "signs": "agree"}, "rates": {"about": "By transition-state theory, at kT/h over the highest in free energy of the top and the two sides, with no tunnelling, diffusion or count of equivalent paths. Where two fragments meet, a constant is per site, and is to be multiplied by both coverages. The adsorbate's atoms vibrate harmonically on a rigid slab, with imaginary modes and those under 50 cm⁻¹ raised to that, which understates the entropy of what is loosely bound.", "°C": [200, 300, 400], "forward": {"rev-vdW-DF2_zero_point_change_to_the_top_eV": -0.03, "rev-vdW-DF2_prefactor_over_the_top_at_300_°C_per_s": "2.9e+13", "log10_rate_constant_per_s": {"rev-vdW-DF2": [2.9, 4.8, 6.1], "r²SCAN+rVV10": [0.8, 3.1, 4.7], "optB88-vdW": [3.1, 5.0, 6.3], "RPBE": [3.4, 5.2, 6.5], "range": [2.6, 2.1, 1.8], "range_without_RPBE": [2.3, 1.9, 1.6]}}, "backward": {"rev-vdW-DF2_zero_point_change_to_the_top_eV": 0.0, "rev-vdW-DF2_prefactor_over_the_top_at_300_°C_per_s": "4.6e+12", "log10_rate_constant_per_s": {"rev-vdW-DF2": [-11.4, -7.2, -4.2], "r²SCAN+rVV10": [-14.3, -9.6, -6.3], "optB88-vdW": [-9.5, -5.6, -2.9], "RPBE": [-9.8, -5.8, -3.1], "range": [4.8, 4.0, 3.4], "range_without_RPBE": [4.8, 4.0, 3.4]}}, "from_the_gas": {"about": "Of an ideal gas that is trapped at every collision, and then either leaves or takes this step, on 15 sites a nm².", "collisions_per_site_and_s_at_10_Pa": [3800.0, 3500.0, 3200.0], "log10_chance_per_collision": {"rev-vdW-DF2": [0.0, 0.0, 0.0], "r²SCAN+rVV10": [0.0, 0.0, 0.0], "optB88-vdW": [0.0, 0.0, 0.0], "RPBE": [-9.0, -8.4, -8.0], "range": [9.0, 8.4, 8.0], "range_without_RPBE": [0.0, 0.0, 0.0]}}}, "in_rev-vdW-DF2": {"apart": {"SiI3CH2CHCH2*": "C to 1 Ni (×2); I to 1 Ni (×2)", "CH2CHCH2*": "C to 1 Ni (×3)", "SiI3*": "I to 1 Ni; Si to 2 Ni; I to 2 Ni"}, "along_the_path": {"before": {"eV_against_the_top_on_the_structures_mesh": -0.8, "parting_C6–Si9_Å": 1.89, "bonded": "C to 1 Ni (×2); I to 1 Ni (×2)"}, "top": {"eV_against_the_top_on_the_structures_mesh": 0.0, "parting_C6–Si9_Å": 2.47, "bonded": "C to 1 Ni (×2); I to 1 Ni (×2)"}, "after": {"eV_against_the_top_on_the_structures_mesh": -0.68, "parting_C6–Si9_Å": 4.55, "bonded": "C to 1 Ni (×3); I to 2 Ni; I to 1 Ni"}}, "at_the_top": {"bonds_to_the_slab_Å": {"C1–Ni(s)": [2.07], "C4–Ni(s)": [2.05], "I11–Ni(s)": [2.54], "I12–Ni(s)": [2.58]}, "own_bonds_Å": {"C1–C4": 1.42, "Si9–I10": 2.53, "Si9–I11": 2.67, "Si9–I12": 2.74}, "bader_charge_e": -0.26, "bader_charges_e": {"C1": -0.13, "C4": -0.08, "C6": -0.19, "Si9": 0.84, "I10": -0.4, "I11": -0.29, "I12": -0.28}, "work_function_eV": {"clean": 4.95, "with_it": 4.89}, "d_band_centre_of_the_bonded_atoms_when_clean_eV": -1.44, "largest_move_of_a_slab_atom_Å": 0.43, "wavenumbers_cm-1": "243i 20 21 28 32 44 63 67 98 101 110 145 182 219 242 304 310 395 457 738 806 868 882 918 970 1010 1194 1204 1357 1416 1460 2985 3032 3053 3105 3116", "structure_Å": "C1 0.00 0.00 1.99; H2 0.07 1.05 2.28; H3 0.94 -0.56 2.03; C4 -1.23 -0.67 2.18; H5 -2.09 -0.11 2.55; C6 -1.42 -2.07 1.94; H7 -2.42 -2.49 1.96; H8 -0.66 -2.62 1.37; Si9 -0.50 -3.74 3.50; I10 0.03 -4.50 5.86; I11 1.97 -3.47 2.53; I12 -1.27 -6.08 2.31; Ni(s) -0.91 -0.40 0.17; Ni(s) 1.78 -3.03 0.04; Ni(s) -1.30 -6.24 -0.26"}}, "notes": ["SiI3CH2CHCH2* is taken as it lands from the gas, with no full bond from its Si to the slab. A form with one may be much lower, and may be the one in which it lands on another face."], "run_times": ["a search for a fragment's poses with the learned potential PET-MAD (84 atoms): 7,307 s on 16 vCPUs (AMD EPYC 9755).", "a search for a step's saddles with the learned potential PET-MAD (84 atoms): 6,352 s on 16 vCPUs (AMD EPYC 9755).", "rev-vdW-DF2 search for a saddle and its ends in our DFT code, with the learned potential PET-MAD choosing the steps, 3 runs (84 atoms): 949 to 4,938 s each on 16 vCPUs (Intel Xeon 6975P-C, Intel Xeon Platinum 8259CL).", "rev-vdW-DF2 relaxation of a slab in our DFT code (72 atoms): 23 s on 16 vCPUs (AMD EPYC).", "rev-vdW-DF2 single point on a slab in our DFT code, with a search for lower electronic states, 3 runs (72 to 84 atoms): 17 to 355 s each on 16 vCPUs (AMD EPYC, Intel Xeon 6975P-C).", "r²SCAN+rVV10 single point on a slab in our DFT code, with a search for lower electronic states, 2 runs (72 to 84 atoms): 100 to 234 s each on 16 vCPUs (AMD EPYC, Intel Xeon 6975P-C).", "optB88-vdW single point on a slab in our DFT code, with a search for lower electronic states, 2 runs (72 to 84 atoms): 37 to 66 s each on 16 vCPUs (AMD EPYC, Intel Xeon 6975P-C).", "RPBE single point on a slab in our DFT code, with a search for lower electronic states, 2 runs (72 to 84 atoms): 30 to 90 s each on 16 vCPUs (AMD EPYC, AMD EPYC 9755).", "searches for saddles and their ends with a learned potential, and not DFT (84 atoms): 9 s on one shared H100.", "rev-vdW-DF2 relaxation of a held top in our DFT code, with the learned potential PET-MAD choosing the steps (84 atoms): 84 s on 16 vCPUs (Intel Xeon 6975P-C).", "rev-vdW-DF2 force constants of an adsorbate by finite differences in our DFT code, 2 runs (84 atoms): 737 to 933 s each on 16 vCPUs (Intel Xeon 6975P-C)."]}